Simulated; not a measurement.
{"formula": "YAgP2Se6", "space_group": "P-31c", "property": "band gap under pressure", "method": {"name": "r²SCAN+rVV10, from cells of slightly less and more volume with the shape and atoms relaxed, at 0 K", "program": "dft", "known_error": "In our tests of r²SCAN on nine mostly stiff crystals without moments, the gap's dE/d ln V was on average 1.0 eV from the measured one and its dE/dP 7 meV per GPa, though a soft crystal's error per GPa can be many times that."}, "notes": ["Its molecules, chains or layers are only weakly bound to one another, so the modulus, and any slope per GPa, is rough.", "The remaining notes are on the crystal's structure and ground state.", "r²SCAN+rVV10 puts Cu's and Ag's filled d levels too high, so such a compound's gap is typically 0.6 to 1.1 eV too narrow, and can close."], "structure": {"cell": {"a": 6.601, "c": 13.504}, "sites": [["Ag", "2c", "1/3", "2/3", 0.25], ["Y", "2a", 0, 0, 0.25], ["P", "4f", "1/3", "2/3", 0.6663], ["Se", "12i", 0.0195, 0.3477, 0.6173]], "relaxed_in": "r²SCAN+rVV10", "starting_structure": "a guess, made by putting other elements into another crystal's structure, and relaxing or resizing it with learned potentials"}, "values": {"gap_slope_with_pressure_meV_per_GPa": -65.4, "gap_slope_with_log_volume_eV": 1.51, "least_direct_gap_slope_with_log_volume_eV": 1.42, "hydrostatic_bulk_modulus_GPa": 23.1}, "ground_state": {"method": "r²SCAN+rVV10", "program": "dft", "energy_above_hull_meV_per_atom": 0, "band_gap_eV": 1.83, "magnetic_order": "none"}, "notes_on_the_results": {"notes": ["With 2% less and more volume (steps of 0.02 in ln V), and the shape and atoms relaxed, the pressure changes by +0.51 and −0.41 GPa, which is a bulk modulus of 23.1 GPa. Each 1% of volume changes a by 0.17% and c by 0.67%.", "The r²SCAN+rVV10 gap changes by −30 meV when squeezed and by +30 meV when stretched, so dE/d ln V is 1.51 eV and dE/dP is −65.4 meV per GPa.", "The least direct gap changes by −29 meV when squeezed and by +28 meV when stretched, so its dE/d ln V is 1.42 eV and its dE/dP is −61.5 meV per GPa."]}, "run_times": {"this_property": ["r²SCAN+rVV10 relaxation in a fixed cell, 7 runs (20 atoms, 108 k-points): from 6 s (1 step) to 29 s (5 steps) on 16 vCPUs (AMD EPYC), summing to 2.0 min.", "r²SCAN+rVV10 single point with band energies, 3 runs (20 atoms, 32 k-points, bands at 23 k-points): 10 to 13 s each on 16 vCPUs (AMD EPYC), summing to 34 s.", "Together these used 41 vCPU-minutes."]}}